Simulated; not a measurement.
{"formula": "CaRh2GeSi", "space_group": "I4mm", "property": "optical response and colour of a metal", "method": {"name": "r²SCAN", "program": "dft", "known_error": "In our tests on 21 metals, its reflectance near 633 nm missed the measured one by 4 percentage points in the median, but by 19 to 28 in copper, TiN and AuAl₂, and in an earlier test by 38 in VN."}, "notes": ["The spectrum is that of independent particles, without local fields or spin–orbit coupling. The free electrons' damping isn't calculated, but taken as 0.1 eV. The transitions between bands are smeared by 0.1 eV, and their lifetimes, which would smooth peaks and dips, are left out.", "A reflectance is a flat surface's at normal incidence, and the colour is that of its mirror reflection in daylight. They and ε are means over polarisations. The film is free-standing and has that mean ε, and the sunlight is AM1.5G. The sphere is far smaller than the wavelength, and a value for a range is a mean over photon energy.", "The lowest plasmon is taken as the first energy at which ε₁ rises through zero with an ε₂ under 2, or under 5 if that zero is sharp. The strongest peak of energy loss can lie far higher. Over 8 eV ε₁ often grazes zero, so the plasmon can be many eV wide, and another zero could have counted. Its energy hasn't been tested against measurement."], "structure": {"cell": {"a": 4.105, "c": 10.217}, "sites": [["Ca", "2a", 0, 0, 0], ["Rh", "4b", 0, 0.5, 0.2448], ["Ge", "2a", 0, 0, 0.3772], ["Si", "2a", 0, 0, 0.6312]], "relaxed_in": "r²SCAN", "starting_structure": "a calculated one from the Open Quantum Materials Database"}, "values": {"unscreened_plasma_energy_of_free_electrons_eV": 4.47, "least_unscreened_plasma_energy_over_polarisations_eV": 3.99, "polarisation_of_plasmon_and_onset": "along c", "lowest_plasmon_eV": 14.64, "interband_onset_eV": null, "reflectance_percent": {"450 nm": 41, "550 nm": 50, "633 nm": 50, "650 nm": 51}, "permittivity_at_633_nm": {"ε1": 0.32, "ε2": 17}, "interband_ε2": {"0.5 eV": 24, "0.75 eV": 33, "1 eV": 22, "1.25 eV": 18, "1.5 eV": 20, "2 eV": 16, "3 eV": 11, "5 eV": 5.5}, "colour_CIELAB": {"L*": 75, "a*": 0, "b*": 8, "C*": 8}, "sunlight_absorbed_by_an_opaque_piece_percent": 46, "daylight_through_a_10_nm_film_percent": 31, "width_of_hyperbolic_range_eV": 0.0, "absorption_of_a_small_sphere_in_water_um2_per_um3": {"400 to 700 nm": 20, "700 to 1350 nm": 6.3}, "mean_interband_ε2_from_800_to_2500_nm": 23}, "ground_state": {"method": "r²SCAN", "program": "dft", "energy_above_hull_meV_per_atom": 0, "magnetic_order": "none"}, "notes_on_the_results": {"notes": ["The free electrons' plasma energy is 4.47 eV (4.0 across c and 5.3 along c). The plasmon is given for light polarised along c, where the crystal conducts best. That polarisation's ε₁ first rises through zero at 2.40 eV, but with an ε₂ of 7.6 that is too damped to count as a plasmon. The lowest zero that is sharp, or has little loss, is the plasmon at 14.64 eV.", "Up to 8 eV, the mean ε₂ of the transitions between bands has a local peak of 33 at 0.8 eV. For light polarised along c, the ε₂ of the transitions between bands is already over 1 at 0.3 eV, the lowest energy that is looked at, so no onset is given. A clear window, in which it stays under 1 just above the plasmon, is looked for only where the plasmon lies under 5 eV.", "At 633 nm, by axis, ε is 1.2 + 21i across c and −1.4 + 7.7i along c. Depending on the polarisation, it reflects 54% across c and 42% along c, a contrast of 11 points by the unrounded values.", "The absorption of a small sphere of it in water has no strong, clear peak between 0.5 and 5 eV, but rises to 65 μm² per μm³ by 5 eV. The sphere's plasmon needs ε₁ near −3.5 and a small ε₂.", "From 3.31 eV to 4.94 eV, ε₁ is negative for one polarisation and positive for another, and that is the widest of several such stretches. But to count as hyperbolic it has to be larger in size than ε₂ in both, and no such range is 0.05 eV wide. Within that stretch it comes nearest at 3.94 eV, where ε is −2.9 + 9.7i across c and 2.8 + 9.5i along c."]}, "run_times": {"this_property": ["r²SCAN single point with independent-particle optics (5 atoms, 864 k-points, 42 empty bands, k·p interpolation between the k-points): 3.4 min on 4 vCPUs (AMD EPYC)."]}}